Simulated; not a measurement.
{"kind": "the pinning of a ferroelectric domain wall by a point defect", "material": "HfO₂", "phase": "the polar orthorhombic phase (Pca2₁), with its long axis a, its polar and spacer layers of oxygen stacked along b, and its polar axis c. Its non-polar parent is taken as the cubic fluorite", "condition": "on its own relaxed lattice", "wall": "180° wall on (010), with the tetragonal pattern reversed and the polar layers in register, which is locally Pbca", "domains": "B is A under the operation (a,b,−c) about a cation's site of the cubic fluorite. The tetragonal pattern is the oxygen columns' alternating shift along a.", "route": "As the wall moves, the threefold oxygens pass through the cations' plane, into the next tetrahedron along c. A layer that is half switched shears towards the monoclinic phase, and isn't counted as a form of this wall.", "defect": "N in place of O, with a charge of −1", "site": "at (0.25, 0.75, 0.25) of the non-polar parent's cell. The oxygen's site has 3 cation neighbours in A and 3 in B", "method": "Plane-wave PAW DFT at 0 K, with no applied field and no zero-point energy, in our DFT code, whose builds are named with the runs below. The main method is r²SCAN+rVV10, on whose forces the structures were relaxed. The periodic cell has 168 sites and two walls, and is 35 Å long. Its vectors are held at the clean cell's, midway through a step. The defect repeats every 7.3 Å along the wall, one to 53 Å², and every energy is for that area. A uniform background balances its charge, with no correction. Its images make a charged sheet, whose field can attract a wall that is more polarisable than a domain. One wall was put at 4 places, 5.0 Å apart. At each, the defect began on its own site, wherever the switching had carried that, and its diffusion wasn't searched. Deep in a domain the defect lies 12.5 Å or more from either wall. Each time DFT relaxed it, the learned potential PET-MAD then relaxed 11 shaken copies, and DFT tried the lowest other forms that it found, and those from the wall's other places, if any. PET-MAD also relaxed up to 12 starts each time with one nearby oxygen moved by about 1 Å. DFT tried up to three low forms from those, and any like forms from the other places, short of a hop, which lowered none of the structures. Switching carries the defect along, and a wall that leaves it behind wasn't calculated. A wall's stated distance leaves out any slide or lean of under a fifth of a step. At its lowest place, the host's moves and any empty site count from a clean cell whose wall lies only about there, which can shift them by 0.1 Å or more. A climbing elastic band joins each place to the next. It began on the clean wall's path, and on another too where PET-MAD found a lower one from other orders of the moving rows. The values in r²SCAN, PBEsol, LDA and HSE06 are single points on the main method's structures, stretched to each one's own lattice, which tend to agree better than separate relaxations would. Our DFT code's energies are on a shifted 2×2×1 k-mesh, at a cutoff of 540 eV (510 in HSE06). Its search for lower electronic states was on for each of those points, which were closed shells, without spin.", "numerical_checks": "For 55 cases in AlN, GaN and ZnO, a cell of 1.5 or 2 times the area, with longer columns, changed 54 bindings by 0.012 eV on average (7% of their mean size, and 0.15 eV at most, though some under 0.04 eV rose by half or more), and one by 0.22 eV, or 46% (GaN's N vacancy with a charge of +3, which took another form in the wider cell). But the barrier through the defect, less the clean wall's, fell in 46 of the 47 that have one, on average by about 100% of its mean size, and in nine enough to change its sign. For three defects in PbTiO₃, at 2.25 times the area, those two changes were 27% and 87%. For six at HfO₂'s Pbca wall, at twice the area, they were 7% and 104%, and for a charged vacancy the second changed sign. At another of HfO₂'s (010) walls three bindings fell by 8 to 38%, most for a charged vacancy that had held the wall partway through a step. So barriers, and such bindings, hold only for the cell that is named. Other walls of fluorites, and the niobates, hadn't been compared so. In 16 cases VASP's bindings on the same structures differed by 4% on average. Three times as many shaken copies changed none of 15 defects in AlN, HfO₂ and PbTiO₃ by over 1 meV, but shakes can miss a lower form altogether. Only fluorites can have had such starts, and the method says if they did. ", "series": ["The 180° wall on (010), with the tetragonal pattern reversed and the polar layers in register, which is locally Pbca, moving so that the threefold oxygens pass through the cations' plane, into the next tetrahedron along c, in HfO₂, on its own relaxed lattice, with a defect at (0.25, 0.75, 0.25) of the non-polar parent's cell, in a supercell of 168 sites, changing the defect", "The 180° wall on (010), with the tetragonal pattern reversed and the polar layers in register, which is locally Pbca, moving so that the threefold oxygens pass through the cations' plane, into the next tetrahedron along c, in HfO₂, with N in place of O, with a charge of −1, at (0.25, 0.75, 0.25) of the non-polar parent's cell, changing the biaxial strain", "The 180° wall on (010), with the tetragonal pattern reversed and the polar layers in register, which is locally Pbca, moving so that the threefold oxygens pass through the cations' plane, into the next tetrahedron along c, in HfO₂, with N in place of O, with a charge of −1, at (0.25, 0.75, 0.25) of the non-polar parent's cell, changing the cell's width", "The 180° wall on (010), with the tetragonal pattern reversed and the polar layers in register, which is locally Pbca, moving so that the threefold oxygens pass through the cations' plane, into the next tetrahedron along c, with N in place of O, with a charge of −1, at (0.25, 0.75, 0.25) of the non-polar parent's cell, in a supercell of 168 sites, changing the crystal"], "lab_check": "No measured wall energy, barrier or binding energy was found for HfO₂ or ZrO₂, so these values are unchecked. Of the first twelve 180° walls calculated in Hf₀.₅Zr₀.₅O₂, the main method's lowest is the one that is locally Pbca, which is the one that has been imaged (PMC8814215). That is a weak test, since earlier calculations agree. A preprint's line scans find more La at two of HfO₂'s walls than in the domains (arXiv:2603.15041), and our mark, set beforehand, was that La paired with a vacancy binds by over 0.05 eV at more than half of the walls. It does so at four of the six that were calculated, one of them by only 0.07 eV, and the other two give no binding, since the vacancy hops. That too is weak, as it tests only a sign, and our rule for telling a hop was settled after those runs.", "frame": "The wall lies in the xy plane, with the domain A above it and B below, and a step moves it upwards, so that B grows. From the non-polar parent, A's cations are shifted against its anions towards +x, and B's towards −x, and at a 90° wall both towards +z as well. A row is a line of atoms along x.", "meanings": "The binding energy is how far the lowest of the wall's places lies below the defect deep in the domain that it prefers. It's about zero or negative for a defect that repels the wall. It's counted from the named site, and another may be far lower even in a domain. The highest climb is the largest rise from any place to a later one as the wall passes, where steps beyond those calculated are taken to have the clean barrier.", "binding_energy_eV": {"r²SCAN+rVV10": 0.049, "r²SCAN": 0.056, "PBEsol": 0.049, "LDA": 0.043, "HSE06": 0.061}, "energy_deep_in_B_less_that_deep_in_A_eV": {"r²SCAN+rVV10": 0.0, "r²SCAN": 0.0, "PBEsol": 0.0, "LDA": 0.001, "HSE06": 0.0}, "clean_wall's_barrier_eV": {"r²SCAN+rVV10": 0.826, "r²SCAN": 0.856, "PBEsol": 0.806, "LDA": 0.84, "HSE06": 0.93}, "barrier_of_the_step_through_the_defect_upwards_and_downwards_eV": {"r²SCAN+rVV10": [0.817, 0.862], "r²SCAN": [0.855, 0.908], "PBEsol": [0.801, 0.846], "LDA": [0.825, 0.864], "HSE06": [0.926, 0.984]}, "highest_climb_to_pass_the_defect_upwards_and_downwards_eV": {"r²SCAN+rVV10": [0.876, 0.908], "r²SCAN": [0.912, 0.949], "PBEsol": [0.855, 0.89], "LDA": [0.884, 0.915], "HSE06": [0.991, 1.033]}, "agreement": "The methods agree on the sign of the defect's binding energy to the wall, and span 30% of the largest value. The methods agree on the sign of the barrier of the step through the defect, as the mean of its two directions, less the clean wall's, and span 85% of the largest value. The methods agree on the sign of the highest climb to pass the defect, in the harder direction, less the clean wall's barrier, and span 27% of the largest value.", "as_the_wall_passes": {"states": ["defect deep in A", "wall 7.5 Å below the defect", "top of band 1", "wall 2.5 Å below the defect", "top of band 2", "wall 2.5 Å above the defect", "top of band 3", "wall 7.5 Å above the defect", "defect deep in B"], "energies_eV": {"r²SCAN+rVV10": [0.0, 0.001, 0.859, -0.004, 0.813, -0.049, 0.812, -0.006, 0.0], "r²SCAN": [0.0, 0.001, 0.894, -0.003, 0.852, -0.056, 0.84, -0.007, 0.0], "PBEsol": [0.0, 0.001, 0.841, -0.004, 0.797, -0.049, 0.794, -0.006, 0.0], "LDA": [0.0, 0.0, 0.872, -0.004, 0.821, -0.043, 0.828, -0.005, 0.001], "HSE06": [0.0, 0.001, 0.971, -0.004, 0.923, -0.061, 0.911, -0.008, 0.0]}}, "in_r²SCAN+rVV10": {"clean_wall_energy_mJ_per_m2": -39, "single_domain": {"lattice_Å": {"a": 5.231, "b": 5.018, "c": 5.043}, "change_of_polarisation_as_the_wall_passes_by_Berry_phases_µC_per_cm2": 136.1}, "deep_in_A": {"N in place of O": {"distances_to_the_nearest_counter_ions_Å": [1.99, 2.06, 2.08, 3.25], "Bader_charge": -1.7}, "furthest_move_of_a_host_atom": "O, by 0.09 Å"}, "deep_in_B": {"N in place of O": {"distances_to_the_nearest_counter_ions_Å": [1.99, 2.06, 2.08, 3.25], "Bader_charge": -1.7}, "furthest_move_of_a_host_atom": "O, by 0.09 Å"}, "at_the_lowest_of_the_wall's_places": {"N in place of O": {"distances_to_the_nearest_counter_ions_Å": [2.0, 2.05, 2.09, 3.3], "Bader_charge": -1.71}, "furthest_move_of_a_host_atom": "O, by 0.08 Å"}}, "from_the_last_filled_level_to_the_first_empty_one_on_the_k-mesh_deep_in_A_deep_in_B_and_at_the_lowest_place_eV": {"about": "The charged sheet bends the bands across this cell, which can narrow these by 1 eV or more, and in a squat cell its images can widen them. So they're neither the crystal's gap nor a lone defect's level.", "r²SCAN+rVV10": [3.53, 3.53, 3.58], "HSE06": [4.39, 4.39, 4.44], "with_the_walls_and_no_defect": {"r²SCAN+rVV10": 5.1, "HSE06": 6.25}}, "structure_in_r²SCAN+rVV10": {"about": "The atoms within 3.9 Å of the defect at the lowest of the wall's places, in Å from it.", "atoms": ["N 0.000 0.000 0.000", "Hf 0.661 0.825 -1.693", "Hf 0.636 -1.723 0.909", "Hf -1.839 0.457 0.894", "O -0.635 -0.715 2.395", "O 0.008 -2.639 -0.817", "O 0.013 2.654 -0.823", "O -0.652 2.049 1.886", "O 2.564 -1.308 -0.002", "O -2.572 -1.297 -0.036", "O -0.604 -0.728 -2.755", "O -2.536 1.340 -0.807", "O 2.563 1.329 -0.823", "O 1.900 -0.585 2.339", "O 1.865 1.919 1.865", "Hf -1.839 -2.116 -1.745", "Hf 3.145 0.488 0.928", "O 1.921 -0.576 -2.712", "Hf 0.586 0.841 3.216", "Hf 0.625 3.469 0.934", "O -0.595 1.901 -3.137", "O -0.661 -3.198 1.855"]}, "run_times": ["r²SCAN+rVV10 relaxation of the unit cell in our DFT code, with starts or steps proposed by the learned potential PET-MAD, and its Berry phases (12 atoms): 73 s on 8 vCPUs (AMD EPYC).", "r²SCAN+rVV10 relaxations and elastic bands of a clean wall in our DFT code, with starts or steps proposed by the learned potential PET-MAD (84 atoms): 2,595 s on 8 vCPUs (AMD EPYC).", "r²SCAN+rVV10 single points in our DFT code, with a search for lower electronic states, 3 runs (84 to 168 atoms): 558 to 2,153 s each on 8 vCPUs (AMD EPYC).", "r²SCAN+rVV10 relaxations and elastic bands of the clean wall in the defect's cell, in our DFT code, with starts or steps proposed by the learned potential PET-MAD (168 atoms): 2,444 s on 16 vCPUs (AMD EPYC).", "r²SCAN+rVV10 relaxations of the defect with the wall at one place, in our DFT code, with starts or steps proposed by the learned potential PET-MAD, 6 runs (168 atoms): 251 to 306 s each on 8 vCPUs (AMD EPYC).", "r²SCAN+rVV10 relaxations in our DFT code, where the defect's forms at the wall's places differed, from each other's: 6 s on 8 vCPUs (AMD EPYC).", "a search by the learned potential PET-MAD for forms of the defect with one anion moved far, and r²SCAN+rVV10 relaxations in our DFT code of any low ones, 6 runs: 102 to 166 s each on 16 vCPUs (AMD EPYC, Intel Xeon).", "r²SCAN+rVV10 elastic bands of one step of the wall, in our DFT code, with starts or steps proposed by the learned potential PET-MAD, 3 runs (168 atoms): 1,357 to 1,948 s each on 8 vCPUs (AMD EPYC).", "r²SCAN relaxation of the unit cell in our DFT code, with starts or steps proposed by the learned potential PET-MAD, and its Berry phases (12 atoms): 61 s on 8 vCPUs (AMD EPYC).", "r²SCAN single points in our DFT code, with a search for lower electronic states, 2 runs (168 atoms): 1,211 to 2,121 s each on 8 vCPUs (AMD EPYC).", "PBEsol relaxation of the unit cell in our DFT code, with starts or steps proposed by the learned potential PET-MAD, and its Berry phases (12 atoms): 63 s on 8 vCPUs (AMD EPYC).", "PBEsol single points in our DFT code, with a search for lower electronic states, 2 runs (168 atoms): 417 to 581 s each on 8 vCPUs (AMD EPYC).", "LDA relaxation of the unit cell in our DFT code, with starts or steps proposed by the learned potential PET-MAD, and its Berry phases (12 atoms): 55 s on 8 vCPUs (AMD EPYC).", "LDA single points in our DFT code, with a search for lower electronic states, 2 runs (168 atoms): 275 to 505 s each on 8 vCPUs (AMD EPYC).", "HSE06 relaxation of the unit cell in our DFT code, with starts or steps proposed by the learned potential PET-MAD (12 atoms): 63 s on 8 vCPUs (AMD EPYC).", "HSE06 single points in our DFT code, with a search for lower electronic states, 2 runs (168 atoms): 107 to 201 s each on one H200."]}